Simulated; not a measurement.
{"formula": "Na5TbW4O16", "space_group": "I4_1/a", "property": "Bader charges", "method": {"name": "r²SCAN, with Bader's analysis of the density", "program": "our DFT code", "known_error": "In our tests on ten compounds of lanthanides with 4f in the core, our DFT code's charge on the lanthanide was 0.03 to 0.08 e higher than VASP's, and no other element's differed by more."}, "notes": ["Sites are numbered by element in the order of the structure's list, and are given only where an element's atoms differ by 0.05 e or more.", "A Bader charge is not an oxidation state: in a salt it's usually smaller, and in an alloy it also counts how the atoms share the space.", "Our own script averages the atoms' charges, and gives any maximum of the density on a bond between two like atoms of a non-metal or metalloid to those atoms.", "The values leave out spin–orbit coupling.", "The remaining notes are on the crystal's structure and ground state.", "Tb is calculated as trivalent, with its 4f electrons held in the core, so their moment and levels are left out. Its PAW file is pslibrary's, regenerated with an added f projector that was set by agreement with VASP.", "Tb's filled 4f level can really lie above the anions' bands, and narrow the gap greatly.", "The gap in r²SCAN is usually too narrow, unless a real 4f level lies inside it.", "The ground state's values with spin–orbit coupling are our DFT code's without it, plus the changes that VASP finds in r²SCAN, since our DFT code can't add it with our PAW files that hold 4f electrons in the core."], "values": {"mean_charges_e": {"Na": 0.9, "Tb": 2.3, "W": 2.96, "O": -1.17}, "charges_of_unlike_sites_e": {"O1": -1.16, "O2": -1.18, "O3": -1.21, "O4": -1.12}, "mean_basin_volumes_Å3": {"Na": 8.9, "Tb": 13.2, "W": 10.7, "O": 16.6}}, "structure": {"origin_choice": 2, "cell": {"a": 11.449, "c": 11.274}, "sites": [["Na", "4a", 0, 0.25, 0.125], ["Na", "16f", 0.12, 0.0448, 0.8445], ["Tb", "4b", 0, 0.25, 0.625], ["W", "16f", 0.0933, 0.0669, 0.3638], ["O", "16f", 0.03, 0.3982, 0.2748], ["O", "16f", 0.0609, 0.3644, 0.7891], ["O", "16f", 0.0811, 0.4287, 0.5585], ["O", "16f", 0.1836, 0.4652, 0.9811]], "relaxed_in": "r²SCAN", "starting_structure": "a calculated one from the Materials Project"}, "ground_state": {"method": "r²SCAN", "program": "our DFT code", "energy_above_hull_meV_per_atom": 0, "magnetic_order_without_4f_moments": "none"}, "run_times": {"this_property": ["Our DFT code, r²SCAN single point with Bader charges (52 atoms, 4×4×4 k-mesh): 21 s on 16 vCPUs (AMD EPYC)."]}}